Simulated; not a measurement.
{"property": "capture of carriers at a defect's level", "host": "Hf₀.₅Zr₀.₅O₂ in hafnia's polar orthorhombic form, with Hf and Zr in alternate (001) planes", "formula": "HfZrO4", "space_group": "Pc", "defect": "La on a site of Hf next to Y on a site of Hf", "symbol": "La_Hf–Y_Hf", "level": "(+2/+1)", "series": ["Capture at the levels of La_Hf–Y_Hf in Hf₀.₅Zr₀.₅O₂ in hafnia's polar orthorhombic form, with Hf and Zr in alternate (001) planes", "Capture at the (+2/+1) level of La_Hf in Hf₀.₅Zr₀.₅O₂ in hafnia's polar orthorhombic form, with Hf and Zr in alternate (001) planes, alone and with a neighbouring defect", "Capture at the (+2/+1) level of Y_Hf in Hf₀.₅Zr₀.₅O₂ in hafnia's polar orthorhombic form, with Hf and Zr in alternate (001) planes, alone and with a neighbouring defect"], "method": "Every value is calculated by DFT, and not measured, in our plane-wave PAW DFT code. Each is under its method's name: the screened hybrid HSE06; DD-r²SCAN, which is r²SCAN with a share of 1/ε∞ = 0.205 of unscreened exact exchange; the middle-range hybrid HISS; or plain r²SCAN, whose gap is too narrow. The cell has 144 sites, on r²SCAN's lattice, with one mean-value k-point and smooth cutoffs centred on 510 eV (HSE06 and HISS) and 540 eV (DD-r²SCAN and r²SCAN). Each charge's start came from a search of many sites, shapes and spins in r²SCAN and HSE06, on an earlier build. HSE06 relaxed those starts. To find two states that a downhill path joins, one charge's structure is then given the other charge and relaxed. Each method relaxed both states at those spins, and followed each along the line through the minima, with closed shells kept unpolarised. Lower electronic states were searched for at both minima's structures, and not at the other points. The points take a looser SCF tolerance than the default, which moved a test's energy by under 0.2 meV. Where the carrier leaves its orbital on the defect, the difference of the two curves is extended as a straight line. Levels have Kumagai and Oba's correction (Phys. Rev. B 89, 195205), and count from that method's own band edges. The ions beyond the cell are added, as a second vibration that a point charge displaces, to the relaxation energies, Huang–Rhys factors, light, barriers and cross-sections. Cross-sections follow Alkauskas, Yan and Van de Walle (Phys. Rev. B 90, 075202), on each method's anharmonic curves. All take HSE06's electron–phonon coupling with the bands within 26 meV of the edge, uncorrected for the cell's charge, and a point charge's Sommerfeld factor at HSE06's harmonic mean mass. That analysis is by our own code. There is no spin–orbit coupling, dispersion term, vibrational entropy or narrowing of the gap by vibrations.", "lab_check": {"result": "This kind missed most of the marks that were set before it was compared with measurements. Only its levels passed. The figures are HSE06's, mostly for Si, Ge and GaN, and no gate oxide or silicon nitride was checked.", "levels": "Passed in HSE06 and DD-r²SCAN, and missed in the other two. 55 of 57 were found, and missed by 0.13 eV on average (10% of the gap), and by up to 0.67. DD-r²SCAN's missed by 0.13, HISS's by 0.18 and r²SCAN's by 0.28. Differences within a host missed by 0.14 eV, which is 90% of their mean size, though those over 0.2 eV had the right sign in 93% of pairs. The only three in oxides (Ga₂O₃ and ZnO) were all about 0.4 eV too shallow (34 to 71% of their depth). HSE06's gaps of GaN and AlN are 8% too narrow, and the other hybrids' 5 to 16% too wide. Oxides' gaps may be further off.", "relaxation_energies": "Missed. 20 were too large by 0.17 eV on average (53% of the measured mean), as an offset and not a factor, and the other hybrids' were larger still. In GaN about 0.07 eV of that comes from how the measured ones are defined. Changes within a host were good to 28%, and those over 0.1 eV had the right sign in 96% of pairs. Ten phonon energies were 37% too low, largely as they leave out the ions beyond the cell.", "light": "Missed. All 16 energies were too low, by 0.45 eV on average (17%; DD-r²SCAN's missed by 12% and HISS's by 11%) and by up to 1.3 in ZnO, though changes over 0.2 eV within a host all had the right sign. Ten widths in GaN were within 11% on average, but their order was unreliable.", "cross_sections": "Missed badly. 30 of 44 got a value. The 16 that release under three times their relaxation energy were off by a median factor of 10, and by up to 10⁵. The other 14 were off by a median factor of about 6,000, and by up to 10¹⁰ or more, nearly all too low, as were all 7 at attractive centres.", "barriers": "Missed. The cross-sections' own had a value for only 11, which missed by 0.02 eV on average, or as much as their size. Of the 16 classical barriers on the curves, 8 were under 0.1 eV, and the rest were 0.12 to 2.3 eV. So a high barrier or a small cross-section here doesn't show that the real capture is slow."}, "known_error": "A random sample, of 69 levels of 25 defects, was repeated in HSE06 in a cell about twice as large, at one k-point. In gaps over 2 eV the levels moved by 0.3% of the gap on average, the relaxation energies by 1.5% of their mean and the barriers by 5% of theirs. In narrower gaps those were 1.3%, 7% and 27%, the last mostly in a few cases. Cross-sections typically moved under twofold, but at worst by over 10⁵ (in Ge). By the later, fuller set of those repeats, about one in nine distances between the minima, and one in seven Huang–Rhys factors, moved by 10% or more. Searching 26 crossings in all coordinates changed their barriers by about 20% of their mean, and lowered 5 by over 0.1 eV. In a small cell, VASP's HSE06 repeated 172 sums of the two relaxation energies to 0.3% of their mean in the wider gaps, and to 0.5% in the narrower. In one more it ended in another electronic state, and was 55% higher. A barrier that rests on an extended curve is rough. Searching 61 defects again, with three times the random moves, found a lower state at 7 of their 183 stable charges (4%).", "definitions": "Q is the mass-weighted distance along the straight line from the higher charge's minimum (x = 0) to the lower's (x = 1). A charge's relaxation energy is its energy at the other's structure above its own minimum. Its phonon energy is from the cell's curvature along Q about that minimum, and its Huang–Rhys factor counts the phonons in its relaxation. A barrier on the curves is the least classical energy at which the two states meet, with the carrier at its band's edge. Tunnelling or a crossing off the line can make a real activation energy far lower, and a repulsive centre's field adds to it. Marcus's is (released − λ)²/4λ, for the mean relaxation energy λ, where the two are within twofold. A capture is inverted if it releases more than the final charge's relaxation energy. Light's energies are vertical ones, between the level and that band's edge. They're given where they lie in the gap and both charges keep the carrier on the defect, and don't show that it glows. A width is at half height, for a Gaussian. It takes one vibration along the line for all those in the cell, and so is narrower than they would give wherever soft and stiff ones both take part. A cross-section is for direct capture by many phonons alone, into one final structure, and is the coefficient over √(3kT/m), with the density-of-states mass. It leaves out capture through excited or hydrogen-like states, other vibrations, Auger capture and light, so a real one can be far larger. The carrier is taken to be in its band, though many oxides trap holes by themselves. A host's atom between the sites, with an empty site beside it, has sometimes just swung aside by about 1 Å, with its bonds whole. A small v is a vacancy.", "notes_with_values_in_HSE06_unless_they_name_another_method": ["In this host HSE06 traps a hole with no defect, about 0.35 eV from its band's edge. So a defect binds one only by as much as its level is deeper than that.", "Some of these results are doubtful; see the notes after them."], "band_gap_eV": {"HSE06": 5.62, "DD-r²SCAN": 6.33, "HISS": 6.49, "r²SCAN": 4.47}, "level_above_valence_band_eV": {"HSE06": 0.48, "DD-r²SCAN": 0.86, "HISS": 0.94, "r²SCAN": -0.11}, "distance_between_the_minima_u½Å": {"HSE06": 3.26, "DD-r²SCAN": 3.38, "HISS": 3.5, "r²SCAN": 2.82}, "longest_move_of_an_atom_Å": {"HSE06": 0.25, "DD-r²SCAN": 0.2, "HISS": 0.17, "r²SCAN": 0.21}, "part_of_each_relaxation_energy_from_ions_beyond_the_cell_eV": 0.29, "states": [{"charge": 2, "net_spin_μB": 2, "structure_in_HSE06": "One La lies on a 7-fold site of Hf, with 8 O at 2.29 to 2.82 Å. One Y lies 0.44 Å from a 7-fold site of Hf, with 8 O at 2.11 to 2.53 Å. Those two atoms are 3.75 Å apart. Of the host's other atoms, these have drawn together: O–O from 2.54 to 1.45 Å.", "relaxation_is_a_rough_one_from_an_extended_curve_in": "HSE06, DD-r²SCAN, HISS and r²SCAN", "relaxation_energy_eV": {"HSE06": 1.16, "DD-r²SCAN": 1.16, "HISS": 1.33, "r²SCAN": 0.82}, "phonon_energy_meV": {"HSE06": 27, "DD-r²SCAN": 26, "HISS": 27, "r²SCAN": 23}, "Huang_Rhys_factor": {"HSE06": 37.0, "DD-r²SCAN": 37.0, "HISS": 42.0, "r²SCAN": 27.0}}, {"charge": 1, "net_spin_μB": 1, "structure_in_HSE06": "One La lies on a 7-fold site of Hf, with 8 O at 2.30 to 2.77 Å. One Y lies 0.44 Å from a 7-fold site of Hf, with 8 O at 2.10 to 2.52 Å. Those two atoms are 3.72 Å apart. Of the host's other atoms, these have drawn together: O–O from 2.54 to 1.45 Å.", "relaxation_energy_eV": {"HSE06": 1.38, "DD-r²SCAN": 1.37, "HISS": 1.44, "r²SCAN": 0.98}, "phonon_energy_meV": {"HSE06": 29, "DD-r²SCAN": 29, "HISS": 29, "r²SCAN": 28}, "Huang_Rhys_factor": {"HSE06": 41.0, "DD-r²SCAN": 41.0, "HISS": 43.0, "r²SCAN": 28.0}}], "electron_capture": {"reaction": "La_Hf–Y_Hf(+2) + e⁻ → La_Hf–Y_Hf(+1)", "centre": "attractive", "energy_released_eV": {"HSE06": 5.13, "DD-r²SCAN": 5.47, "HISS": 5.56, "r²SCAN": 4.58}, "barrier_rests_on_an_extended_curve_in": "HSE06, DD-r²SCAN, HISS and r²SCAN", "barrier_on_the_curves_eV": {"DD-r²SCAN": "over 2.5", "HISS": "over 2.5", "r²SCAN": "over 2.5"}, "Marcus's_barrier_eV": {"HSE06": "over 2.5", "DD-r²SCAN": "over 2.5", "HISS": "over 2.5", "r²SCAN": "over 2.5"}, "emitted_light_eV": {"HSE06": 3.75, "DD-r²SCAN": 4.1, "HISS": 4.12, "r²SCAN": 3.6}, "its_width_at_0_K_eV": {"HSE06": 0.58, "DD-r²SCAN": 0.55, "HISS": 0.56, "r²SCAN": 0.45}, "doubts_on_the_cross_section": "In HSE06 the capture releases over three times its relaxation energy, where one vibration gives far too little, and other routes usually take over. An attractive centre often captures much faster through its hydrogen-like states.", "direct_multiphonon_cross_section_at_300_K_cm²": {"HSE06": "under 1e-24", "DD-r²SCAN": "under 1e-24", "HISS": "under 1e-24", "r²SCAN": "under 1e-24"}, "in_HSE06": {"coupling_eV_per_u½Å": 0.0063, "coupling_taken_at": "La_Hf–Y_Hf(+2)", "Sommerfeld_factor_at_300_K": 18.0}}, "hole_capture": {"reaction": "La_Hf–Y_Hf(+1) + h⁺ → La_Hf–Y_Hf(+2)", "centre": "repulsive", "energy_released_eV": {"HSE06": 0.48, "DD-r²SCAN": 0.86, "HISS": 0.94, "r²SCAN": -0.11}, "barrier_rests_on_an_extended_curve_in": "HSE06, DD-r²SCAN, HISS and r²SCAN", "barrier_on_the_curves_eV": {"DD-r²SCAN": 0.02, "HISS": 0.03}, "Marcus's_barrier_eV": {"HSE06": 0.12, "DD-r²SCAN": 0.03, "HISS": 0.04, "r²SCAN": 0.28}, "absorbed_light_that_frees_the_carrier_eV": {"HSE06": 1.86, "DD-r²SCAN": 2.23, "HISS": 2.38, "r²SCAN": 0.87}, "direct_multiphonon_cross_section_at_300_K_cm²": {"HSE06": 1.3e-17, "DD-r²SCAN": 3.4e-16, "HISS": 2.2e-16, "r²SCAN": 9e-21}, "its_range_among_the_hybrids_in_decades": 1.4, "in_HSE06": {"coupling_eV_per_u½Å": 0.036, "coupling_taken_at": "La_Hf–Y_Hf(+2)", "Sommerfeld_factor_at_300_K": 0.016, "coefficient_at_300_K_cm³_per_s": 9.3e-11, "cross_section_cm²": {"150 K": 8.1e-19, "450 K": 4.6e-17}, "its_activation_energy_near_300_K_eV": 0.09}}, "agreement_between_methods": {"the_level_lies": {"in the gap's lower half": "HSE06, DD-r²SCAN and HISS", "outside the gap": "r²SCAN"}, "the_lower_barrier_on_the_curves_is": {"the hole's": "HSE06, DD-r²SCAN, HISS and r²SCAN"}, "the_electron's_capture_is": {"inverted": "HSE06, DD-r²SCAN, HISS and r²SCAN"}, "the_hole's_capture_is": {"not inverted": "HSE06, DD-r²SCAN, HISS and r²SCAN"}, "range_of_λ_among_the_hybrids_as_percent_of_its_mean": 9}, "atoms_in_HSE06": {"orbital_that_takes_the_carrier": "By Löwdin's projections at x = 0.5 and one k-point, which can make like atoms differ, it has 53% on O15 (mostly p) and 22% on O13 (mostly p), and 15% on the half of the atoms that is furthest from the defect.", "bonds_and_near_distances_that_change_most_Å_from_+2_to_+1": ["O13–O15 2.34 → 2.68", "Zr1–O15 2.309 → 2.162", "O13–La1 2.459 → 2.330", "Hf2–O15 2.150 → 2.046", "O14–La1 3.309 → 3.410", "Hf2–O17 2.126 → 2.214", "O16–Hf1 2.151 → 2.226"], "columns": "atom | place at x = 0, in Å from the defect's middle | move to x = 1, in Å | moments at x = 0 and 1, in μB | Bader charges likewise", "nearest_atoms": ["La1 | 1.44 -1.20 -0.13 | -0.05 0.01 0.01 | 0.03 0.01 | 2.22 2.22", "Y1 | -1.44 1.20 0.13 | -0.01 0.00 0.00 | 0.00 0.00 | 2.26 2.26", "O1 | -2.64 2.48 1.29 | 0.00 0.01 0.00 | 0.00 0.00 | -1.38 -1.38", "O2 | -1.98 -0.53 -0.95 | 0.02 -0.01 0.01 | 0.00 0.00 | -1.38 -1.39", "O3 | -0.25 0.11 1.71 | 0.00 0.00 -0.01 | 0.04 0.04 | -1.37 -1.38", "O4 | 0.57 1.02 -0.89 | -0.02 0.03 -0.01 | 0.00 0.00 | -0.76 -0.75", "O5 | 0.07 -2.48 1.20 | -0.02 -0.02 0.03 | 0.01 0.00 | -1.36 -1.36", "O6 | -2.76 2.38 -1.38 | 0.00 0.01 0.00 | 0.00 0.00 | -1.39 -1.39", "O7 | 2.69 -2.77 -1.43 | -0.03 -0.02 0.01 | 0.00 0.00 | -1.38 -1.38", "O8 | 0.13 2.35 -1.26 | -0.01 0.03 -0.01 | 0.00 0.00 | -0.77 -0.77", "O9 | -0.14 -2.45 -1.47 | -0.01 -0.02 0.00 | 0.00 0.00 | -1.38 -1.38", "O10 | 2.79 -2.71 1.21 | -0.01 0.00 0.01 | 0.00 0.00 | -1.37 -1.37", "O11 | 2.38 -0.11 1.83 | -0.01 -0.01 0.03 | 0.53 0.55 | -1.02 -1.01", "O12 | 0.09 2.77 1.24 | 0.00 0.00 0.00 | 0.00 0.00 | -1.38 -1.38", "O13 | 3.55 -0.24 -0.94 | -0.24 0.03 -0.06 | 0.28 0.00 | -1.20 -1.36", "O14 | 2.07 -0.42 -3.29 | -0.01 0.02 -0.08 | 0.01 0.00 | -1.36 -1.36", "Hf1 | 4.14 1.49 -0.12 | 0.04 -0.11 -0.06 | 0.00 0.00 | 2.76 2.77", "O15 | 5.83 0.28 -0.82 | 0.10 0.07 0.00 | 0.62 0.01 | -0.97 -1.37", "Hf2 | 6.84 -1.48 -0.10 | -0.04 0.12 -0.03 | 0.00 0.00 | 2.79 2.78", "O16 | 5.42 2.68 1.14 | -0.01 0.00 0.01 | 0.00 0.00 | -1.39 -1.39", "Zr1 | 6.49 1.36 -2.75 | 0.00 -0.04 0.08 | 0.00 0.00 | 2.74 2.75", "O17 | 8.06 -2.71 1.13 | 0.00 0.02 -0.01 | 0.00 0.00 | -1.38 -1.38", "O18 | 8.46 -0.36 -0.85 | 0.08 -0.01 0.00 | 0.04 0.00 | -1.36 -1.38"]}, "curves_in_HSE06": {"columns": "x | Q in u½Å | the cell's energy in eV above its own minimum, of La_Hf–Y_Hf(+2) | of La_Hf–Y_Hf(+1). Brackets mark a point that the curve leaves out, as one charge's electrons are changing their state there or before it, and a dash one that wasn't obtained.", "points": ["-1.56 | -5.08 | 2.625 | –", "-1.18 | -3.83 | 1.420 | –", "-0.79 | -2.58 | 0.616 | –", "-0.40 | -1.32 | 0.154 | (1.574)", "0.00 | 0.00 | 0.000 | 1.094", "0.25 | 0.82 | 0.054 | 0.612", "0.50 | 1.63 | 0.208 | 0.271", "0.75 | 2.45 | (0.441) | 0.067", "1.00 | 3.26 | (0.662) | 0.000", "1.36 | 4.43 | (0.784) | 0.139", "1.75 | 5.70 | (1.215) | 0.601", "2.14 | 6.97 | – | 1.403", "2.55 | 8.30 | – | 2.605"]}, "host_crystal": {"primitive_cell_Å": ["0.0000 5.0511 0.0000", "-0.0077 0.0000 5.0781", "5.2654 0.0000 -0.0080"], "supercell_matrix": [[-2, 1, -1], [1, -2, -1], [-1, -2, 1]], "nearest_image_Å": 12.5, "means_over_directions_in_r²SCAN": {"optical_permittivity": 4.88, "static_permittivity": 23.6, "mean_longitudinal_optical_phonon_meV": 83}, "masses_of_one_band_and_valley_in_HSE06": {"electron": {"density_of_states": 1.8, "harmonic_mean": 1.8}, "hole": {"density_of_states": 2.5, "harmonic_mean": 1.7}}}, "notes_on_the_results": {"notes_with_values_in_HSE06_unless_they_name_another_method": ["The search for starts, in HSE06 or r²SCAN, met a state well under its own lowest La_Hf–Y_Hf(+2), at this charge or another, in which the host had rearranged further or another defect had formed. That state wasn't taken as a start.", "The search for starts, in HSE06 or r²SCAN, met a state well under its own lowest La_Hf–Y_Hf(+1), at this charge or another, in which the host had rearranged further or another defect had formed. That state wasn't taken as a start.", "In r²SCAN the level lies outside the gap, so one of the two charges would give up its carrier to a band.", "With no defect, this host traps two holes in HSE06 as an O–O bond, and this level is little deeper than that, if at all. "]}, "run_times": ["HSE06 relaxation and search for lower electronic states in our DFT code, 3 runs (144 atoms): 40 to 47 s each on one H100.", "HSE06 in our DFT code: both charges' relaxations, the points of both curves, and the searches for lower electronic states (144 atoms): 303 s on one H100.", "HSE06 relaxation of the perfect supercell, and band edges in the primitive cell, in our DFT code (144 atoms): 24 s on one H200.", "HSE06 electron–phonon couplings with the band edges in our DFT code (144 atoms): 144 s on one H100.", "DD-r²SCAN in our DFT code: both charges' relaxations, the points of both curves, and the searches for lower electronic states (144 atoms): 345 s on one H100.", "DD-r²SCAN relaxation of the perfect supercell, and band edges in the primitive cell, in our DFT code (144 atoms): 24 s on one H200.", "HISS in our DFT code: both charges' relaxations, the points of both curves, and the searches for lower electronic states (144 atoms): 384 s on one H100.", "HISS relaxation of the perfect supercell, and band edges in the primitive cell, in our DFT code (144 atoms): 34 s on one H200.", "r²SCAN in our DFT code: both charges' relaxations, the points of both curves, and the searches for lower electronic states (144 atoms): 1,258 s on 32 vCPUs (Intel Xeon 6975P-C).", "r²SCAN relaxation of the perfect supercell, and band edges in the primitive cell, in our DFT code (144 atoms): 17 s on 32 vCPUs (AMD EPYC)."]}